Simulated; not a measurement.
{"film": "amorphous Ga₂O₃", "guest": "La", "charge": "+3", "method": "Plane-wave PAW DFT in our DFT code, at Γ, in fixed periodic cells with one added atom of the guest. Many starts were proposed by a learned potential, and r²SCAN found every structure here, with a cutoff of 330 eV, coarse grids and a held total spin. Energies are single points at those structures, with a free spin and the program's search for lower electronic states, in r²SCAN, r²SCAN+rVV10 and PBEsol at 570 eV, and in HSE06 and DD-PBE0 at 510 eV. (The cutoffs are smooth, and the program's warnings quote their upper ends, 10% higher.) Another method may prefer another site, spin or path than r²SCAN's. DD-PBE0 is PBE0 with 1/ε∞ of exact exchange, here 0.29. A full shell with a wide gap was tested for a magnetic state only in r²SCAN. There is no spin–orbit coupling, and no thermal or zero-point term. A cell's highest filled and lowest empty Kohn–Sham levels are given where they lie at the guest, shifted for its images, which can put them outside the gap.", "cells": "The film is modelled by 6 periodic cells, with no surface, which were chosen from 8 for a low energy and a wide gap. First the learned potential PET-MAD-S 1.6 quenched them from the melt at a median rate of about 50 K/ps, with springs to keep hot anions from pairing. r²SCAN, in an earlier build of our DFT code, then aged each by keeping whichever of over 100 local disturbances lowered it, and r²SCAN+rVV10 relaxed it to zero stress. This record uses 2 of them.", "check_against_measurements": "This film and charge haven't been checked. In the method's main check, which it missed, singly charged ions' barriers in SiO₂ and As₂Se₃ were about a quarter too low. Six looser comparisons were from 56% too low to 31% too high, and four disputed or doubtful measurements were missed by factors of 2 to 9.", "known_errors": "Cells' barriers scatter by a median 21% of their mean. A missed chain leaves a barrier too high, and a missed site too low. Searched twice as hard from another seed, 11 barriers under 2.8 eV moved by a mean of 7% (37% at worst). Higher ones are usually too high: 11 moved by a mean of 12% (39% at worst), mostly downwards. The RPA, at r²SCAN's structures, differed from 113 full shells' barriers by a mean of 4%, and VASP's r²SCAN from 14 barriers by 1%. In cells four times as large, 9 barriers at charge +1 moved by a mean of 1.4%, and 3 other saddles weren't found again. Real films have rarer and deeper traps, and other defects, than a few small cells do.", "film_alone": {"atoms_in_a_cell": {"Ga": 42, "O": 63}, "density_g_per_cm3": 5.33, "r²SCAN_permittivity_at_Γ_as_a_median_of_three_cells": {"static": 11.27, "optical": 3.47}, "gap_at_Γ_eV": {"r²SCAN": 2.6, "r²SCAN+rVV10": 2.55, "PBEsol": 1.95, "HSE06": 3.78, "DD-PBE0": 4.93}}, "definitions": "A cell's barrier is the highest top on the lowest chain of hops found that takes the guest from its lowest site to a site at least 10 Å away, and counts from the lowest site. The search, in r²SCAN, pulled the guest from the low sites in many directions, ran elastic bands between some of them, converged the saddles that mattered, and relaxed to both sides of each. The other methods were run only at the first site and r²SCAN's one or two highest tops, so they can miss their own highest. It's that atom's own barrier, with no field and no other defect. The charge is the whole cell's, and the barrier has no correction for its images. The film's strain energy is that of its atoms as they stand, with the guest taken away, over the untouched film. Its lasting change compares the last site with the first, each emptied and relaxed. Two of the film's atoms count as bonded up to 0.33 Å over their covalent radii's sum, unless both are Si, Ge, B or P and they share two or more N, O or C neighbours. A bond is listed as broken or made only if their distance also changes by over 0.5 Å, and a metal's contacts with metals, Si or Ge aren't listed.", "this_charge's_mean_energy_over_the_stablest_at_mid-gap_eV": {"r²SCAN": 0.0, "HSE06": 0.0}, "methods_spread_percent_of_r²SCAN's": 5, "methods_agree_on_the_cells'_order": true, "rates": {"about": "log₁₀ of the rate a second of such a move, from each method's mean barrier, with an assumed prefactor of 10¹³ a second, no field, and the film and the charge unchanged. An error of 0.2 eV is 1.5 powers of ten at 400 °C.", "100 °C": {"r²SCAN": -37.0, "r²SCAN+rVV10": -37.2, "PBEsol": -34.5, "HSE06": -36.0, "DD-PBE0": -36.0, "r²SCAN's_slowest_and_fastest_cells": [-40.0, -33.9]}, "400 °C": {"r²SCAN": -14.7, "r²SCAN+rVV10": -14.9, "PBEsol": -13.4, "HSE06": -14.2, "DD-PBE0": -14.2, "r²SCAN's_slowest_and_fastest_cells": [-16.4, -13.0]}}, "by_cell": {"cell 1": {"search": "9 paths that a learned potential proposed, 687 pulls and 21 bands met 226 sites and 71 converged saddles, in 27,616 force calls, of which the last 5,629 gained little or nothing.", "r²SCAN": {"lowest_site": {"film's_bonds_changed": {"broken": {"Ga–O": 5}, "made": {"Ga–O": 3}}, "neighbours_Å": "O 2.30, O 2.37, O 2.40, O 2.52, O 2.54, O 2.94, O 3.12, O 3.24", "guest's_Bader_charge_e": 2.22, "cell's_moment_μB": 0, "film's_strain_energy_eV": 4.45, "atoms_within_3.6_Å_of_the_guest_xyz": "O -0.52 -1.72 -1.43; O -0.85 -1.83 1.25; O -2.05 0.81 0.96; O 2.46 -0.51 -0.26; O -1.58 1.07 -1.67; O 1.69 -0.72 2.30; O 1.52 0.21 -2.72; Ga -2.21 2.31 -0.43; O -0.02 1.99 2.56; Ga -0.53 -3.22 -0.07; Ga 0.55 -1.48 -2.87; O 1.32 -3.00 0.48; Ga 1.50 1.06 2.93"}, "highest_top": {"distance_from_the_lowest_site_Å": 5.6, "film's_bonds_changed_since_then": {"broken": {"Ga–O": 15}, "made": {"Ga–O": 13}}, "neighbours_Å": "O 2.33, O 2.37, O 2.41, O 2.44, O 2.55, O 2.57, O 2.71", "guest's_Bader_charge_e": 2.17, "cell's_moment_μB": 0, "highest_filled_level": {"over_the_film's_valence_edge_eV": -0.54, "share_on_the_guest": 0.02}, "film's_strain_energy_eV": 8.12}, "hops": [{"top_eV": 2.62, "neighbours_at_the_top_Å": "O 2.15, O 2.36, O 2.51, O 2.54, O 2.55, O 2.96, O 3.02", "next_site_eV": 1.31, "guest_moves_Å": 4.1, "film's_largest_move_Å": 2.2, "lesser_sites_passed": 3}, {"top_eV": 2.27, "neighbours_at_the_top_Å": "O 2.21, O 2.34, O 2.55, O 2.55, O 2.92, O 3.10, O 3.29", "next_site_eV": 0.65, "neighbours_there_Å": "O 2.31, O 2.36, O 2.38, O 2.46, O 2.77, O 2.81, O 2.86, O 3.30", "guest_moves_Å": 2.9, "film's_largest_move_Å": 1.1, "lesser_sites_passed": 1}, {"top_eV": 3.93, "neighbours_at_the_top_Å": "O 2.33, O 2.37, O 2.41, O 2.44, O 2.55, O 2.57, O 2.71", "next_site_eV": 2.07, "neighbours_there_Å": "O 2.31, O 2.44, O 2.56, O 2.57, O 2.58, O 2.62, O 2.67, O 2.74, O 2.84", "guest_moves_Å": 2.5, "film's_largest_move_Å": 3.3, "lesser_sites_passed": 5}, {"top_eV": 2.54, "neighbours_at_the_top_Å": "O 2.32, O 2.39, O 2.39, O 2.54, O 2.61, O 2.63, O 3.06, O 3.27", "next_site_eV": 1.97, "neighbours_there_Å": "O 2.31, O 2.36, O 2.53, O 2.53, O 2.54, O 2.58, O 2.61, O 2.77", "guest_moves_Å": 0.3, "film's_largest_move_Å": 1.7, "lesser_sites_passed": 3}, {"top_eV": 3.36, "top_is": "the highest point of a pull or a band, as no saddle converged", "next_site_eV": 2.32, "neighbours_there_Å": "O 2.32, O 2.34, O 2.45, O 2.54, O 2.62, O 2.66, O 2.71, O 2.93, O 3.08", "guest_moves_Å": 0.5, "film's_largest_move_Å": 0.7}, {"top_eV": 3.87, "neighbours_at_the_top_Å": "O 2.24, O 2.32, O 2.35, O 2.52, O 2.60, O 2.72, O 2.83, Ga 2.90, O 2.94", "next_site_eV": 1.85, "neighbours_there_Å": "O 2.40, O 2.46, O 2.47, O 2.58, O 2.60, O 2.65, O 2.81, O 3.03", "guest_moves_Å": 4.9, "film's_largest_move_Å": 0.7}], "film's_bonds_changed_at_the_end": {"broken": {"Ga–O": 21}, "made": {"Ga–O": 21}}, "lasting_change_in_the_film_eV": -0.45}}}, "run_times": ["further relaxations at one charge, in r²SCAN at the searches' cutoff, in our DFT code, 2 runs (106 atoms): 864 to 1,515 s each on 8 vCPUs (AMD EPYC, Intel Xeon).", "a stretch of the search for hops, in r²SCAN at the searches' cutoff, in our DFT code, 7 runs (106 atoms): 1,532 to 7,780 s each on 16 vCPUs (AMD EPYC, Intel Xeon).", "searches for saddles and their ends with a learned potential, and not DFT, 6 runs (106 atoms): 371 to 925 s each on one shared H100.", "saddles from proposed paths, in r²SCAN at the searches' cutoff, in our DFT code, 2 runs (106 atoms): 3,517 to 4,071 s each on 8 vCPUs (AMD EPYC, Intel Xeon).", "a stretch of the search for hops, in r²SCAN at the searches' cutoff, in our DFT code, 5 runs (106 atoms): 299 to 1,484 s each on one H100.", "bands that could complete a lower chain, in r²SCAN at the searches' cutoff, in our DFT code, 3 runs (106 atoms): 28 to 30 s each on one H100.", "single points in r²SCAN, with the search for lower states, in our DFT code, 9 runs (105 to 106 atoms): 83 to 774 s each on 8 vCPUs (AMD EPYC, AMD EPYC 9755, Intel Xeon).", "single points in r²SCAN, then r²SCAN+rVV10, then PBEsol, with the search for lower states, in our DFT code, 5 runs (106 atoms): 83 to 228 s each on 8 vCPUs (AMD EPYC 9755, Intel Xeon).", "single points in HSE06, then DD-PBE0, with the search for lower states, in our DFT code, 5 runs (106 atoms): 17 to 21 s each on one H100.", "relaxations of the film with the guest taken out, in r²SCAN at the searches' cutoff, in our DFT code, 3 runs (105 atoms): 162 to 715 s each on 4 vCPUs (AMD EPYC, Intel Xeon).", "saddles from proposed paths, in r²SCAN at the searches' cutoff, in our DFT code (106 atoms): 103 s on one H100."]}